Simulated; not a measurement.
{"formula": "Pa2VO6", "space_group": "Pnnm", "property": "effective masses", "method": {"name": "r²SCAN without spin–orbit coupling or phonons, as the bare bands' conductivity masses, averaged over each edge's carriers at 300 K", "program": "The DFT code and BoltzTraP2 26.3.1"}, "notes": ["A carrier's mass is the harmonic mean over directions.", "The distance to the next band is the least at one k-point, among the states within 0.1 eV of the edge.", "A density-of-states mass is that of one band with both spins which would hold as many carriers.", "The moments are held in their order, which a real crystal may have lost at 300 K. Another order, even of nearly the same energy, can halve or double a heavy mass.", "In reality an actinide's 5f bands are much changed by spin–orbit coupling and by correlation, which are left out, so the figures for any edge that is made of them are only a rough guide.", "Coordinates of k are in the reciprocal axes of the conventional cell.", "The remaining notes are on the crystal's structure and ground state.", "Few compounds of Pa have been made, so a missing competing phase is likelier than usual.", "r²SCAN can choose the wrong magnetic order, or give one to a crystal that really has none."], "caution": "Some of these results are doubtful; see the notes after them.", "structure": {"cell": {"a": 5.386, "b": 5.522, "c": 9.074}, "sites": [["Pa", "4e", 0, 0, 0.1943], ["V", "2c", 0, 0.5, 0], ["O", "4g", 0.1773, 0.1664, 0], ["O", "8h", 0.2157, 0.6591, 0.1666]], "relaxed_in": "r²SCAN", "starting_structure": "a calculated one from the Alexandria database"}, "values": {"electron_mass_mₑ": 19, "electron_masses_by_direction_mₑ": {"along b": 11, "along a": 25, "along c": 36}, "electron_density_of_states_mass_mₑ": 14, "effective_density_of_conduction_states_at_300_K_per_cm3": 1.4e+21, "conduction_bottom_at": "near k = (0.29, 0, 0)", "distance_to_the_next_conduction_band_of_its_spin_eV": 0.0, "distance_to_the_conduction_bottom_of_the_other_spin_eV": 0.04, "hole_mass_mₑ": 12, "hole_masses_by_direction_mₑ": {"along b": 6.5, "along c": 15, "along a": 31}, "hole_density_of_states_mass_mₑ": 8.7, "effective_density_of_valence_states_at_300_K_per_cm3": 6.4e+20, "valence_top_at": "Γ", "distance_to_the_next_valence_band_of_its_spin_eV": 0.0, "distance_to_the_valence_top_of_the_other_spin_eV": 2.83}, "ground_state": {"method": "r²SCAN", "program": "dft", "energy_above_hull_meV_per_atom": 80, "magnetic_order": "ferromagnetic"}, "notes_on_the_results": {"notes": ["HSE06 puts the conduction bottom at Γ, so the electrons' masses may differ from these.", "HSE06 puts the valence top at zone-boundary point k = (0.5, 0.5, 0.5), so the holes' masses may differ from these.", "The gap of these bands, 0.60 eV, is well under HSE06's, 1.76, but HSE06 can overstate the gaps of such compounds, so either may be the nearer.", "The real crystal may be a metal, without these band edges.", "The remaining notes are on the crystal's structure and ground state.", "The crystal lies 80 meV per atom above another structure of this formula, one from our own calculations in space group C2/c.", "Without a U, the gap in r²SCAN of a compound with moments on an open d shell can be several times too narrow."], "on_the_method": {"known_error": "We have no test on magnets or on bands as narrow as its electrons' and holes', whose masses depend strongly on the functional, and whose real carriers often hop as small polarons."}}, "run_times": {"this_property": ["r²SCAN single point with band energies, 5 runs (18 atoms, 144 k-points, spin-polarised): from 21 s (bands at 13 k-points) to 2.4 min (bands at 320 k-points) on 16 vCPUs (Intel Xeon), summing to 5.3 min.", "BoltzTraP2, band interpolation and Boltzmann transport (18 atoms, 27 bands, 288 irreducible k-points): 9 s on 4 vCPUs (AMD EPYC).", "Together these used 85 vCPU-minutes."]}}